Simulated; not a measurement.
{"formula": "Rh2Pt5", "space_group": "C2/m", "property": "orbital make-up of the electronic states", "method": {"name": "r²SCAN, with Löwdin's projections of the states", "program": "our DFT code", "known_error": "In our tests on 61 crystals, our DFT code and VASP agreed within 0.05 eV on a centre and 1 point on a share nine times in ten, but another choice of orbitals often changes a share by 10 to 60% of itself, and typically moves a centre by 0.1 eV, or by 0.3 for an early metal's d and 0.7 for a metal's p."}, "notes": ["Our DFT code projects the states on free atoms' orbitals, made orthogonal by Löwdin's method, and our own script averages over energy, so counts and shares are approximate.", "A shell's centre is the mean energy of the middle 80% of its filled states, over all its element's atoms, and its marks are the means around their 10% and 90% points. Its count includes its share of the bonds, so a formally empty shell has one too.", "Energies are from the Fermi level, and states are counted down to −12 eV. A shell may have gaps between its marks, so its centre is a mean and needn't be a level. Weight in a distant band can pull a mark far out, and the centre too.", "Densities of states are of both spins, and are converged to about 5%, except beside narrow peaks and in dips. Those at the Fermi level are averaged over about 0.1 eV, so beside a steep edge they take in its tail.", "The rest of the states lies in shells that aren't named, such as most elements' outer s, or in no orbital, as between the atoms. Most metals' empty p shells aren't projected on, so their neighbours' counts and shares take in part of that weight.", "These states are calculated without spin–orbit coupling, which would split Pt 5d.", "The remaining notes are on the crystal's structure and ground state.", "The magnetic orders were compared without spin–orbit coupling, which is strong on Rh, and can change which is lowest.", "r²SCAN can give a metal moments that are too large, or that the real one lacks, and can choose the wrong order."], "structure": {"cell": {"a": 8.759, "b": 3.899, "c": 6.193, "beta": 98.03}, "sites": [["Rh", "4i", 0.2835, 0, 0.8582], ["Pt", "2a", 0, 0, 0], ["Pt", "4i", 0.1439, 0, 0.4304], ["Pt", "4i", 0.4287, 0, 0.2787]], "relaxed_in": "r²SCAN", "starting_structure": "a calculated one from the Alexandria database"}, "values": {"filled_shells": {"Rh 4d": {"electrons_per_atom": 8.2, "centre_eV": -2.78, "lower_mark_eV": -5.7, "upper_mark_eV": -0.5}, "Pt 5d": {"electrons_per_atom": 8.9, "centre_eV": -3.56, "lower_mark_eV": -6.1, "upper_mark_eV": -0.8}}, "states_at_the_fermi_level_per_eV_per_atom": 1.24, "mean_states_per_eV_per_atom_in_ranges_from_the_fermi_level": {"−1.5 to 0 eV": 1.29, "−0.3 to 0 eV": 1.47, "0 to 0.3 eV": 1.12, "0 to 1.5 eV": 0.71}, "shares_at_the_fermi_level_percent": {"Pt 5d": 61, "Rh 4d": 35, "the rest": 5}, "states_at_the_fermi_level_per_eV_per_atom_of_its_element": {"Rh 4d": 1.5, "Pt 5d": 1.05}}, "ground_state": {"method": "r²SCAN", "program": "our DFT code", "energy_above_hull_meV_per_atom": 4, "magnetic_order": "ferromagnetic"}, "notes_on_the_results": {"notes": ["Within 1.5 eV of the Fermi level the density of states, per eV and atom and averaged over about 0.1 eV, is highest (1.57) at −0.25 eV. Within 1.5 eV of the Fermi level it is lowest (0.24) at +1.35 eV."]}, "run_times": {"this_property": ["Our DFT code, r²SCAN single point with density of states, 2 runs (7 atoms, 3,564-point k-mesh for the density of states, spin-polarised): 78 s (600 k-points) and 2.5 min (2,025 k-points) on 16 vCPUs (AMD EPYC)."]}}